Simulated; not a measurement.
{"formula": "Ca3LaMn2Ir2O12", "space_group": "P1", "property": "orbital make-up of the electronic states", "method": {"name": "r²SCAN+U (U = 1.7 eV on Mn), with Löwdin's projections of the states", "program": "our DFT code", "known_error": "In our tests on eleven compounds of Cr to Ni, VASP's U, which acts on other orbitals than our DFT code's, gave the d states 1 to 9 points more of the valence edge, in one made the lowest empty state another band's, and moved the d states' centre up by up to 0.4 eV and the anion's p down by up to 0.6 in the five where those were compared, while another choice of orbitals often changes a share by 10 to 60% of itself."}, "notes": ["Our DFT code projects the states on free atoms' orbitals, made orthogonal by Löwdin's method, and our own script averages over energy, so counts and shares are approximate.", "A shell's centre is the mean energy of the middle 80% of its filled states, over all its element's atoms, and its marks are the means around their 10% and 90% points. Its count includes its share of the bonds, so a formally empty shell has one too.", "What a shell has below the lowest energy that is counted, as in the 2s bands of N, O and F, is left out, so its count can be short.", "Energies are from the Fermi level, and states are counted down to −12 eV. A shell may have gaps between its marks, so its centre is a mean and needn't be a level. Weight in a distant band can pull a mark far out, and the centre too.", "The U lowers the filled states of the shell that it acts on and raises the empty ones, so these figures depend on its size.", "Densities of states are of both spins, and are converged to about 5%, except beside narrow peaks and in dips. Those at the Fermi level are averaged over about 0.1 eV, so beside a steep edge they take in its tail.", "The rest of the states lies in shells that aren't named, such as most elements' outer s, or in no orbital, as between the atoms. Most metals' empty p shells aren't projected on, so their neighbours' counts and shares take in part of that weight.", "The empty d shell of Ca is projected on for the shares, and not for the counts.", "The d shells of Ca and La are wide enough to take in part of the neighbours' states, so their weight in the filled states and at the Fermi level can be too high.", "The f shell of La is empty in the free atom, so its count is mixed in from other states, and its weight in the filled states and at the Fermi level depends much on the projection.", "These states are calculated without spin–orbit coupling, which would split Ir 5d.", "The remaining notes are on the crystal's structure and ground state.", "The magnetic orders were compared without spin–orbit coupling, which is strong on Ir, and can change which is lowest.", "r²SCAN+U can choose the wrong magnetic order, or give one to a crystal that really has none."], "caution": "The crystal's structure or ground state is in some doubt; see the notes after the results.", "values": {"filled_shells": {"La 5d": {"electrons_per_atom": 1.2, "centre_eV": -4.46, "lower_mark_eV": -6.8, "upper_mark_eV": -2.1}, "La 4f": {"electrons_per_atom": 0.2, "centre_eV": -3.26, "lower_mark_eV": -5.9, "upper_mark_eV": -1.1}, "Mn 3d": {"electrons_per_atom": 4.9, "centre_eV": -4.26, "lower_mark_eV": -6.6, "upper_mark_eV": -1.4}, "Ir 5d": {"electrons_per_atom": 6.5, "centre_eV": -4.25, "lower_mark_eV": -7.0, "upper_mark_eV": -0.5}, "O 2p": {"electrons_per_atom": 5.0, "centre_eV": -4.0, "lower_mark_eV": -6.7, "upper_mark_eV": -1.7}}, "states_at_the_fermi_level_per_eV_per_atom": 0.26, "mean_states_per_eV_per_atom_in_ranges_from_the_fermi_level": {"−1.5 to 0 eV": 0.36, "−0.3 to 0 eV": 0.31, "0 to 0.3 eV": 0.35, "0 to 1.5 eV": 0.17}, "shares_at_the_fermi_level_percent": {"Ir 5d": 47, "O 2p": 40, "Mn 3d": 7, "Ca 3d": 2, "La 5d": 1, "the rest": 3}, "states_at_the_fermi_level_per_eV_per_atom_of_its_element": {"Ca 3d": 0.03, "La 5d": 0.043, "La 4f": 0.019, "Mn 3d": 0.19, "Ir 5d": 1.24, "O 2p": 0.18}}, "structure": {"cell": {"a": 5.449, "b": 5.614, "c": 7.624, "alpha": 90.3, "beta": 90.19, "gamma": 88.32}, "sites": [["Ca", "1a", 0, 0, 0], ["Ca", "1a", 0.0228, 0.1137, 0.4999], ["Ca", "1a", 0.4965, 0.6169, 0.5014], ["La", "1a", 0.5208, 0.513, 0.002], ["Mn", "1a", 0.0116, 0.5578, 0.7442], ["Mn", "1a", 0.5116, 0.0581, 0.2562], ["Ir", "1a", 0.0123, 0.5569, 0.2554], ["Ir", "1a", 0.5111, 0.059, 0.747], ["O", "1a", 0.0891, 0.5852, -0.0028], ["O", "1a", 0.2015, 0.8424, 0.3016], ["O", "1a", 0.2218, 0.867, 0.7043], ["O", "1a", 0.3184, 0.3543, 0.3005], ["O", "1a", 0.3131, 0.3628, 0.7043], ["O", "1a", 0.418, 0.0771, 1.0033], ["O", "1a", 0.6079, 0.0274, 0.4997], ["O", "1a", 0.7161, 0.7622, 0.792], ["O", "1a", 0.7136, 0.7671, 0.2082], ["O", "1a", 0.798, 0.2525, 0.8009], ["O", "1a", 0.8243, 0.2712, 0.2002], ["O", "1a", 0.9148, 0.5263, 0.5032]], "relaxed_in": "r²SCAN+U (U = 1.7 eV on Mn)", "starting_structure": "a calculated one from the Alexandria database"}, "ground_state": {"method": "r²SCAN+U", "program": "our DFT code", "energy_above_hull_meV_per_atom": 45, "magnetic_order": "ferrimagnetic", "kind_of_order_is_decided_in_this_method": false}, "notes_on_the_results": {"notes": ["Within 1.5 eV of the Fermi level the density of states, per eV and atom and averaged over about 0.1 eV, is highest (0.54) at −0.80 eV. It stays above half of that from −1.28 to −0.38 eV. Within 1.5 eV of the Fermi level it is lowest (0.000) at +1.40 eV.", "The remaining notes are on the crystal's structure and ground state.", "The electrons with a U may settle in several states, and this is the lowest that a search found in this cell.", "The crystal comes out as a metal with its U, which suits insulators: a U favours moments, and an order of charges or orbitals that would open a gap can be missed.", "Spin–orbit coupling takes the ground state's density of states at the Fermi level from 0.26 to 0.32 per eV per atom."]}, "run_times": {"this_property": ["Our DFT code, r²SCAN+U single point with density of states, 2 runs (20 atoms, 245 k-points, 1,296-point k-mesh for the density of states, spin-polarised): 9.2 to 11 min each on 16 vCPUs (AMD EPYC).", "Of these, the runs added for the analysis of the shells (methods run: r²SCAN+U) used 2.5 vCPU-hours.", "Of these, the runs added for the analysis of the Fermi level (methods run: r²SCAN+U) used 2.8 vCPU-hours.", "A calculation may also rest on runs that weren't added for it."]}}